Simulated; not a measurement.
{"formula": "Cu2FeGeS4", "space_group": "I-42m", "property": "orbital make-up of the electronic states", "method": {"name": "r²SCAN, with Löwdin's projections of the states", "program": "our DFT code", "known_error": "In our tests on 61 crystals, our DFT code and VASP agreed within 0.05 eV on a centre and 1 point on a share nine times in ten, but another choice of orbitals often changes a share by 10 to 60% of itself, and typically moves a centre by 0.1 eV, or by 0.3 for an early metal's d and 0.7 for a metal's p."}, "notes": ["Our DFT code projects the states on free atoms' orbitals, made orthogonal by Löwdin's method, and our own script averages over energy, so counts and shares are approximate.", "A shell's centre is the mean energy of the middle 80% of its filled states, over all its element's atoms, and its marks are the means around their 10% and 90% points. Its count includes its share of the bonds, so a formally empty shell has one too.", "Energies are from the valence-band top, and states are counted down to −12 eV, or −17 for Ge 4s, Ge 4p and S 3p. A shell may have gaps between its marks, so its centre is a mean and needn't be a level. Weight in a distant band can pull a mark far out, and the centre too.", "The shares of the highest filled and the lowest empty state are means over any states that are degenerate with them. Those within 0.3 eV can differ, since a flatter band nearby can outweigh that state.", "The rest of the states lies in shells that aren't named, such as most elements' outer s, or in no orbital, as between the atoms. Most metals' empty p shells aren't projected on, so their neighbours' counts and shares take in part of that weight.", "The remaining notes are on the crystal's structure and ground state.", "r²SCAN can choose the wrong magnetic order, or give one to a crystal that really has none."], "caution": "The crystal's structure or ground state is in some doubt; see the notes after the results.", "structure": {"cell": {"a": 5.313, "c": 10.435}, "sites": [["Cu", "4d", 0, 0.5, 0.25], ["Fe", "2a", 0, 0, 0], ["Ge", "2b", 0, 0, 0.5], ["S", "8i", 0.2453, 0.2453, 0.374]], "relaxed_in": "r²SCAN", "starting_structure": "a measured one from the Crystallography Open Database"}, "values": {"filled_shells": {"Cu 3d": {"electrons_per_atom": 9.7, "centre_eV": -2.01, "lower_mark_eV": -4.1, "upper_mark_eV": -0.8}, "Fe 3d": {"electrons_per_atom": 6.4, "centre_eV": -2.97, "lower_mark_eV": -5.1, "upper_mark_eV": -0.4}, "Ge 4s": {"electrons_per_atom": 1.3, "centre_eV": -10.58, "lower_mark_eV": -15.3, "upper_mark_eV": -4.9}, "Ge 4p": {"electrons_per_atom": 2.2, "centre_eV": null, "lower_mark_eV": null, "upper_mark_eV": -2.3}, "S 3p": {"electrons_per_atom": 4.8, "centre_eV": -4.25, "lower_mark_eV": -6.5, "upper_mark_eV": -1.0}}, "shares_within_0.3_eV_of_the_valence_band_top_percent": {"Fe 3d": 47, "S 3p": 24, "Cu 3d": 22, "Ge 4p": 2, "Ge 4s": 1, "the rest": 4}, "shares_within_0.3_eV_of_the_conduction_band_bottom_percent": {"Fe 3d": 71, "S 3p": 13, "Cu 3d": 4, "Ge 4s": 3, "Ge 4p": 1, "the rest": 7}, "shares_of_the_highest_filled_state_percent": {"S 3p": 43, "Cu 3d": 31, "Fe 3d": 21, "Ge 4p": 1, "the rest": 4}, "shares_of_the_lowest_empty_state_percent": {"Fe 3d": 87, "S 3p": 2, "Ge 4p": 1, "Cu 3d": 1, "the rest": 9}}, "ground_state": {"method": "r²SCAN", "program": "our DFT code", "energy_above_hull_meV_per_atom": 0, "magnetic_order": "antiferromagnetic"}, "notes_on_the_results": {"notes": ["Part of Ge 4p lies far down, among the s bands, which pull its lower mark down to −14.1 eV, and can pull its centre too, which comes out at −7.13 eV, so neither is given as a value.", "The remaining notes are on the crystal's structure and ground state.", "Without a U, the gap in r²SCAN of a compound with moments on an open d shell can be several times too narrow."]}, "run_times": {"this_property": ["Our DFT code, r²SCAN single point with density of states (16 atoms, 6×6×6 k-mesh, 12×12×12 k-mesh for the density of states, spin-polarised): 8.1 min on 16 vCPUs (Intel Xeon)."]}}